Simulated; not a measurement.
{"formula": "Zn2SnAs3", "space_group": "Cc", "property": "relaxed structure and formation energy", "method": {"name": "r²SCAN+rVV10", "program": "dft"}, "notes": ["A learned potential took the relaxation's first steps, and DFT finished it. No distortion of lower symmetry was looked for, except any that an order of spins or orbitals brings, so the crystal may be unstable against one.", "The values with spin–orbit coupling rest on a further run, with no atom moved. All the others leave it out.", "The hull is built from a list of measured and predicted phases of these elements, in the same method. Most of those were relaxed by a learned potential and then loosely by DFT, which in a few left the potential's cell as it was.", "The states at the Fermi level are averaged over about 0.1 eV.", "A label such as Zn1 counts that element's sites, in the structure's order.", "Our list of phases has no other structure of this formula, so none was compared."], "structure": {"cell": {"a": 7.072, "b": 12.192, "c": 7.023, "beta": 109.44}, "sites": [["Zn", "4a", 0, 0.0817, 0], ["Zn", "4a", 0.0109, 0.2478, 0.5003], ["Sn", "4a", 0.0121, 0.4122, 0.0078], ["As", "4a", 0.3676, 0.0918, 0.1128], ["As", "4a", 0.3741, 0.2607, 0.6332], ["As", "4a", 0.4013, 0.4158, 0.1336]], "relaxed_in": "r²SCAN+rVV10", "before_relaxation": {"source": "a calculated one from the Alexandria database", "space_group": "Cc", "cell": {"a": 7.187, "b": 12.423, "c": 7.136, "beta": 109.37}, "sites": [["Zn", "4a", 0, 0.0816, 0], ["Zn", "4a", 0.0128, 0.2483, 0.5011], ["Sn", "4a", 0.0135, 0.4125, 0.0084], ["As", "4a", 0.3685, 0.0916, 0.1134], ["As", "4a", 0.3763, 0.2604, 0.6336], ["As", "4a", 0.4025, 0.4154, 0.1333]]}}, "values": {"formation_energy_eV_per_atom": -0.169, "energy_above_hull_meV_per_atom": 64, "cohesive_energy_eV_per_atom": 2.84, "band_gap_eV": 0.0, "states_at_fermi_level_per_eV_per_atom": 0.35, "unenhanced_sommerfeld_coefficient_mJ_per_K2_per_mol_of_atoms": 0.82, "density_g_per_cm3": 5.52, "volume_Å3_per_atom": 23.79, "magnetic_order": "none", "formation_energy_with_spin_orbit_eV_per_atom": -0.168, "band_gap_with_spin_orbit_eV": 0.0, "states_at_fermi_level_with_spin_orbit_per_eV_per_atom": 0.35, "dimensions_of_bonding": 3, "is_polar": true, "nearest_neighbours_Å": {"Zn–As": 2.43, "Sn–As": 2.6}, "neighbours": {"Zn1": "4 As (3 at 2.43 and 1 at 2.46 Å) [ZnAs₄ tetrahedron, angles 104 to 114°]", "Zn2": "4 As (1 at 2.43, 2 at 2.44 and 1 at 2.45 Å) [ZnAs₄ tetrahedron, angles 108 to 114°]", "Sn": "4 As (2 at 2.60 and 2 at 2.62 Å) [SnAs₄ tetrahedron, angles 105 to 112°]", "As1": "2 Zn at 2.45 and 2.46 Å and 2 Sn at 2.62 Å", "As2": "3 Zn (2 at 2.43 and 1 at 2.44 Å) and 1 Sn at 2.60 Å", "As3": "3 Zn (2 at 2.43 and 1 at 2.44 Å) and 1 Sn at 2.60 Å"}, "shortest_distances_of_other_pairs_Å": {"Zn–Sn": 3.99}, "lowest_mixture_of_other_formulas": [{"formula": "ZnSnAs2", "space_group": "I-42d", "share_of_atoms": 0.667, "formation_energy_eV_per_atom": -0.249, "structure_is_from": "the Materials Project"}, {"formula": "Zn3As2", "space_group": "I4_1/acd", "share_of_atoms": 0.208, "formation_energy_eV_per_atom": -0.199, "structure_is_from": "the Materials Project"}, {"formula": "ZnAs2", "space_group": "P2_1/c", "share_of_atoms": 0.125, "formation_energy_eV_per_atom": -0.201, "structure_is_from": "the Materials Project"}], "energy_above_that_mixture_meV_per_atom": 64}, "notes_on_the_results": {"notes": ["Through its 4 As, each Zn shares corners with 7 Zn (Zn–As–Zn 111 to 116°) and 5 Sn. Through its 4 As, Sn shares corners with 10 Zn and 2 Sn (Sn–As–Sn 103°).", "The formation energy is relative to hcp Zn, grey Sn and grey As.", "No lower state came from starting with parallel spins."], "on_the_method": {"known_error": "On compounds with a large volume per atom in our tests, it missed measured formation enthalpies by 0.06 eV per atom and volumes by 1.7% on average. Its competing phases and elements may have used any of our builds. Put on one zero, their energies agreed within 0.13 meV per atom in nine of ten, but about one magnetic run in fifty ended in another state."}}, "run_times": {"relaxation_and_ground_state": ["The learned potential PET-MAD, first guess at the structure, which DFT may not use (12 atoms): 15 s on 4 vCPUs (AMD EPYC).", "r²SCAN+rVV10 single point (12 atoms, 36 k-points, spin-polarised): 18 s on 4 vCPUs (AMD EPYC).", "r²SCAN+rVV10 single point, 4 runs (12 atoms): from 9 s (5×5×5 k-mesh, light settings) to 24 s (288 k-points) on 16 vCPUs, summing to 60 s.", "r²SCAN+rVV10 relaxation (12 atoms, 135 k-points, 5 steps): 23 s on 16 vCPUs (Intel Xeon).", "r²SCAN+rVV10 single point with band energies (12 atoms, 180 k-points, bands at 230 k-points): 58 s on 16 vCPUs (Intel Xeon).", "r²SCAN+rVV10 single point with density of states (12 atoms, 4×4×4 k-mesh, 8×8×8 k-mesh for the density of states): 31 s on 16 vCPUs (Intel Xeon).", "r²SCAN+rVV10+SOC single point with density of states (12 atoms, 4×4×4 k-mesh, 8×8×8 k-mesh for the density of states): 2.4 min on 16 vCPUs (Intel Xeon).", "Together these used 87 vCPU-minutes."]}}